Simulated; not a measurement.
{"formula": "KAuCl4", "space_group": "P2_1/c", "property": "relaxed structure and formation energy", "method": {"name": "r²SCAN+rVV10", "program": "dft", "known_error": "On compounds with a large volume per atom in our tests, it missed measured formation enthalpies by 0.06 eV per atom and volumes by 1.7% on average. Its competing phases and elements may have used one too. Put on one zero, their energies agreed within 0.13 meV per atom in nine of ten, but about one magnetic run in fifty ended in another state."}, "notes": ["A learned potential took the relaxation's first steps, and DFT finished it. No distortion of lower symmetry was looked for, except any that an order of spins or orbitals brings, so the crystal may be unstable against one.", "The values with spin–orbit coupling rest on a further run, with no atom moved. All the others leave it out.", "The hull is built from a list of measured and predicted phases of these elements, in the same method. Most of those were relaxed by a learned potential and then loosely by DFT, which in a few left the potential's cell as it was.", "In our tests the cohesive energies of 22 transition metals missed by 0.4 eV per atom on average, and a compound carries its elements' errors in proportion.", "A label such as Au1 counts that element's sites, in the structure's order.", "The formation energy is relative to bcc K, fcc Au and Cl₂ molecules.", "In our tests on compounds of Rh, Ir, Pd, Pt or Au with oxygen or a halogen, the gap in r²SCAN+rVV10 was typically 30 to 50% narrower than HSE06's, which may itself be too wide."], "caution": "Some of these results are doubtful; see the notes after them.", "structure": {"cell": {"a": 8.537, "b": 6.308, "c": 12.076, "beta": 96.08}, "sites": [["K", "4e", 0.2085, 0.0504, 0.6816], ["Au", "2a", 0, 0, 0], ["Au", "2b", 0.5, 0, 0], ["Cl", "4e", 0.0995, 0.5494, 0.6831], ["Cl", "4e", 0.1334, 0.7035, 0.9512], ["Cl", "4e", 0.3275, 0.2415, 0.4287], ["Cl", "4e", 0.4921, 0.6587, 0.3281]], "relaxed_in": "r²SCAN+rVV10", "before_relaxation": {"source": "a measured one from the Crystallography Open Database", "space_group": "P2_1/c", "cell": {"a": 8.619, "b": 6.35, "c": 12.169, "beta": 95.72}, "sites": [["K", "4e", 0.2131, 0.0467, 0.6827], ["Au", "2a", 0, 0, 0], ["Au", "2b", 0.5, 0, 0], ["Cl", "4e", 0.097, 0.547, 0.6802], ["Cl", "4e", 0.1284, 0.705, 0.9513], ["Cl", "4e", 0.3321, 0.2438, 0.4309], ["Cl", "4e", 0.4934, 0.6539, 0.3301]]}}, "values": {"formation_energy_eV_per_atom": -1.166, "energy_above_hull_meV_per_atom": 0, "cohesive_energy_eV_per_atom": 2.83, "band_gap_eV": 1.56, "gap_is_direct": true, "least_direct_gap_eV": 1.56, "density_g_per_cm3": 3.88, "volume_Å3_per_atom": 26.94, "magnetic_order": "none", "formation_energy_with_spin_orbit_eV_per_atom": -1.175, "band_gap_with_spin_orbit_eV": 1.57, "least_direct_gap_with_spin_orbit_eV": 1.57, "dimensions_of_bonding": 3, "is_polar": false, "nearest_neighbours_Å": {"Au–Cl": 2.3, "K–Cl": 3.13}, "neighbours": {"K": "9 Cl at 3.13 to 3.53 Å [1 more Cl at 4.03 Å]", "Au1 and Au2": "4 Cl at 2.30 Å [AuCl₄ square]", "Cl1": "1 Au at 2.30 Å and 3 K (1 at 3.24, 1 at 3.28 and 1 at 3.30 Å)", "Cl2, Cl3 and Cl4": "1 Au at 2.30 Å and 2 K at 3.13 to 3.53 Å"}, "shortest_distances_of_other_pairs_Å": {"K–Au": 3.9}, "lowest_mixture_of_other_formulas": [{"formula": "K3AuCl6", "space_group": "P2_1/c", "share_of_atoms": 0.556, "formation_energy_eV_per_atom": -1.582, "structure_is_from": "Alexandria"}, {"formula": "AuCl3", "space_group": "P2_1/c", "share_of_atoms": 0.444, "formation_energy_eV_per_atom": -0.454, "structure_is_from": "the Materials Project"}], "energy_above_that_mixture_meV_per_atom": -85}, "measured": ["Measured at an unlisted temperature: a = 8.619 Å, b = 6.350 Å, c = 12.169 Å and β = 95.72° (Jones and Bembenek, Journal of Chemical Crystallography, 1992; COD 1510092). The relaxed volume is 2.4% smaller. In the measured cell, the relaxed fractional coordinates put every atom within 0.05 Å of its measured place.", "Measured: density 3.75 g/cm³ (monoclinic).", "Measured: formation enthalpy -609 kJ/mol (isoperibol solution calorimetry).", "Measured: formation enthalpy -609 kJ/mol, or -1.052 eV/atom (isoperibol solution calorimetry).", "Measured: volume 27.61 Å³/atom (diffraction)."], "notes_on_the_results": {"notes": ["Another structure of this formula, one built by analogy with a form of RbAuCl₄, in space group C2/c, lies 3 meV per atom above the crystal, which counts as a tie, and has nearly the same volume.", "The relaxed crystal is itself among the listed phases, one from the Materials Project, and the Materials Project or the COD lists a sample in its space group.", "No moments survive from a start with parallel spins.", "The band gap is direct, at Γ."]}, "run_times": {"relaxation_and_ground_state": ["r²SCAN+rVV10 single point, 2 runs (24 atoms): 12 s (18 k-points, spin-polarised) and 16 s (60 k-points) on 16 vCPUs (AMD EPYC).", "r²SCAN+rVV10 single point (24 atoms, 12 k-points): 15 s on 4 vCPUs (AMD EPYC).", "r²SCAN+rVV10 relaxation (24 atoms, 18 k-points, 6 steps): 14 s on 16 vCPUs (AMD EPYC).", "r²SCAN+rVV10 single point with band energies, 2 runs (24 atoms, 18 k-points): 9 s (bands at 5 k-points) and 24 s (bands at 66 k-points) on 16 vCPUs (AMD EPYC).", "r²SCAN+rVV10+SOC single point with band energies (24 atoms, 12 k-points, bands at 12 k-points): 26 s on 16 vCPUs (AMD EPYC).", "Together these used 28 vCPU-minutes."]}}